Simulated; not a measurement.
{"formula": "MnCo3Zn", "space_group": "Cmcm", "property": "orbital make-up of the electronic states", "method": {"name": "r²SCAN, with Löwdin's projections of the states", "program": "our DFT code", "known_error": "In our tests on 61 crystals, our DFT code and VASP agreed within 0.05 eV on a centre and 1 point on a share nine times in ten, but another choice of orbitals often changes a share by 10 to 60% of itself, and typically moves a centre by 0.1 eV, or by 0.3 for an early metal's d and 0.7 for a metal's p."}, "notes": ["Our DFT code projects the states on free atoms' orbitals, made orthogonal by Löwdin's method, and our own script averages over energy, so counts and shares are approximate.", "A shell's centre is the mean energy of the middle 80% of its filled states, over all its element's atoms, and its marks are the means around their 10% and 90% points. Its count includes its share of the bonds, so a formally empty shell has one too.", "In our tests against measurement (in arXiv:1505.05245 and arXiv:2007.11150), r²SCAN put the d states of Zn and Cd 1.6 to 3.2 eV too high.", "Energies are from the Fermi level, and states are counted down to −12 eV, or −17 for Zn 3d. A shell may have gaps between its marks, so its centre is a mean and needn't be a level. Weight in a distant band can pull a mark far out, and the centre too.", "Densities of states are of both spins, and are converged to about 5%, except beside narrow peaks and in dips. Those at the Fermi level are averaged over about 0.1 eV, so beside a steep edge they take in its tail.", "The rest of the states lies in shells that aren't named, such as most elements' outer s, or in no orbital, as between the atoms. Most metals' empty p shells aren't projected on, so their neighbours' counts and shares take in part of that weight.", "The remaining notes are on the crystal's structure and ground state.", "r²SCAN puts the magnetic metals Cr, Fe and Co too low in energy beside many of their compounds, so one that has been made can seem unstable, most of all where that element is among its competing phases.", "r²SCAN can give a metal moments that are too large, or that the real one lacks, and can choose the wrong order."], "values": {"filled_shells": {"Mn 3d": {"electrons_per_atom": 5.8, "centre_eV": -2.05, "lower_mark_eV": -4.2, "upper_mark_eV": -0.7}, "Co 3d": {"electrons_per_atom": 7.8, "centre_eV": -2.46, "lower_mark_eV": -4.6, "upper_mark_eV": -0.7}, "Zn 3d": {"electrons_per_atom": 9.9, "centre_eV": -7.22, "lower_mark_eV": -7.4, "upper_mark_eV": -6.6}}, "states_at_the_fermi_level_per_eV_per_atom": 0.64, "mean_states_per_eV_per_atom_in_ranges_from_the_fermi_level": {"−1.5 to 0 eV": 1.31, "−0.3 to 0 eV": 0.75, "0 to 0.3 eV": 0.57, "0 to 1.5 eV": 0.64}, "shares_at_the_fermi_level_percent": {"Co 3d": 72, "Mn 3d": 11, "Zn 3d": 1, "the rest": 17}, "states_at_the_fermi_level_per_eV_per_atom_of_its_element": {"Mn 3d": 0.34, "Co 3d": 0.77, "Zn 3d": 0.029}}, "structure": {"cell": {"a": 4.014, "b": 14.516, "c": 4.008}, "sites": [["Mn", "4c", 0, 0.1529, 0.25], ["Co", "4c", 0, 0.5422, 0.25], ["Co", "4c", 0, 0.7496, 0.25], ["Co", "4c", 0, 0.9572, 0.25], ["Zn", "4c", 0, 0.3501, 0.25]], "relaxed_in": "r²SCAN", "starting_structure": "a calculated one from the Alexandria database"}, "ground_state": {"method": "r²SCAN", "program": "our DFT code", "energy_above_hull_meV_per_atom": 68, "magnetic_order": "ferromagnetic"}, "notes_on_the_results": {"notes": ["Within 1.5 eV of the Fermi level the density of states, per eV and atom and averaged over about 0.1 eV, is highest (2.06) at −1.25 eV. Within 1.5 eV of the Fermi level it is lowest (0.42) at +0.90 eV."]}, "run_times": {"this_property": ["Our DFT code, r²SCAN single point with density of states (10 atoms, 9×9×9 k-mesh, 4,624-point k-mesh for the density of states, spin-polarised): 2.0 min on 16 vCPUs (AMD EPYC)."]}}